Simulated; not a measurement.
{"formula": "Sc3HfZn4", "space_group": "P4/mmm", "property": "relaxed structure and formation energy", "method": {"name": "r²SCAN", "program": "dft", "known_error": "On alloys and other crystals with few anions or none in our tests, it missed measured formation enthalpies by 0.05 eV per atom and volumes by 1.5% on average. Its competing phases and elements may have used any of our builds. Put on one zero, their energies agreed within 0.13 meV per atom in nine of ten, but about one magnetic run in fifty ended in another state."}, "notes": ["A learned potential took the relaxation's first steps, and DFT finished it. No distortion of lower symmetry was looked for, except any that an order of spins or orbitals brings, so the crystal may be unstable against one.", "The values with spin–orbit coupling rest on a further run, with no atom moved. All the others leave it out.", "The hull is built from a list of measured and predicted phases of these elements, in the same method. Most of those were relaxed by a learned potential and then loosely by DFT, which in a few left the potential's cell as it was.", "In our tests the cohesive energies of 22 transition metals missed by 0.4 eV per atom on average, and a compound carries its elements' errors in proportion.", "The states at the Fermi level are averaged over about 0.1 eV.", "A label such as Sc1 counts that element's sites, in the structure's order.", "The formation energy is relative to hcp Sc (ferromagnetic in r²SCAN, unlike the real metal; the moments lower that metal by about 40 meV per Sc atom), hcp Hf and hcp Zn.", "Our list of phases has no other structure of this formula, so none was compared."], "structure": {"cell": {"a": 3.305, "c": 13.361}, "sites": [["Sc", "1a", 0, 0, 0], ["Sc", "2g", 0, 0, 0.2517], ["Hf", "1b", 0, 0, 0.5], ["Zn", "2h", 0.5, 0.5, 0.1275], ["Zn", "2h", 0.5, 0.5, 0.3771]], "relaxed_in": "r²SCAN", "before_relaxation": {"source": "a calculated one from the Alexandria database", "space_group": "P4/mmm", "cell": {"a": 3.326, "c": 13.442}, "sites": [["Sc", "1a", 0, 0, 0], ["Sc", "2g", 0, 0, 0.2518], ["Hf", "1b", 0, 0, 0.5], ["Zn", "2h", 0.5, 0.5, 0.127], ["Zn", "2h", 0.5, 0.5, 0.3766]]}}, "values": {"formation_energy_eV_per_atom": -0.358, "energy_above_hull_meV_per_atom": 11, "cohesive_energy_eV_per_atom": 3.4, "band_gap_eV": 0.0, "states_at_fermi_level_per_eV_per_atom": 0.79, "unenhanced_sommerfeld_coefficient_mJ_per_K2_per_mol_of_atoms": 1.85, "density_g_per_cm3": 6.54, "volume_Å3_per_atom": 18.24, "magnetic_order": "none", "formation_energy_with_spin_orbit_eV_per_atom": -0.358, "band_gap_with_spin_orbit_eV": 0.0, "states_at_fermi_level_with_spin_orbit_per_eV_per_atom": 0.79, "dimensions_of_bonding": 3, "is_polar": false, "nearest_neighbours_Å": {"Hf–Zn": 2.86, "Sc–Zn": 2.87}, "neighbours": {"Sc1": "8 Zn at 2.89 Å and 6 Sc (4 at 3.31 and 2 at 3.36 Å)", "Sc2": "8 Zn (4 at 2.87 and 4 at 2.88 Å), 5 Sc (4 at 3.31 and 1 at 3.36 Å) and 1 Hf at 3.32 Å", "Hf": "8 Zn at 2.86 Å, 4 Hf at 3.31 Å and 2 Sc at 3.32 Å", "Zn1": "8 Sc (4 at 2.87 and 4 at 2.89 Å) and 6 Zn (4 at 3.31, 1 at 3.34 and 1 at 3.41 Å)", "Zn2": "4 Hf at 2.86 Å, 4 Sc at 2.88 Å and 6 Zn (1 at 3.28, 4 at 3.31 and 1 at 3.34 Å)"}, "lowest_mixture_of_other_formulas": [{"formula": "ScZn", "space_group": "Pm-3m", "share_of_atoms": 0.625, "formation_energy_eV_per_atom": -0.407, "structure_is_from": "the Materials Project"}, {"formula": "Hf2Zn", "space_group": "I4/mmm", "share_of_atoms": 0.188, "formation_energy_eV_per_atom": -0.202, "structure_is_from": "the Materials Project"}, {"formula": "ScZn2", "space_group": "P6/mmm", "share_of_atoms": 0.188, "formation_energy_eV_per_atom": -0.407, "structure_is_by_analogy": true}], "energy_above_that_mixture_meV_per_atom": 11}, "notes_on_the_results": {"notes": ["No lower state came from starting with parallel or opposed spins."]}, "run_times": {"relaxation_and_ground_state": ["The learned potential PET-MAD, first guess at the structure, which DFT may not use (8 atoms): 15 s on 4 vCPUs (AMD EPYC).", "r²SCAN single point, 14 runs: from 8 s (8 atoms, 256 k-points, light settings) to 31 s (16 atoms, 128 k-points, spin-polarised, light settings) on 4 vCPUs (AMD EPYC), summing to 4.7 min.", "r²SCAN single point (16 atoms, 128 k-points, spin-polarised, light settings): 24 s on 16 vCPUs (AMD EPYC).", "r²SCAN relaxation (8 atoms, 256 k-points, 4 steps): 14 s on 4 vCPUs (AMD EPYC).", "r²SCAN single point with band energies (8 atoms, 288 k-points, bands at 169 k-points): 27 s on 4 vCPUs (AMD EPYC).", "r²SCAN single point with density of states (8 atoms, 144 k-points, 1,152-point k-mesh for the density of states): 20 s on 4 vCPUs (AMD EPYC).", "r²SCAN+SOC single point with density of states (8 atoms, 144 k-points, 1,152-point k-mesh for the density of states): 17 s on 16 vCPUs (AMD EPYC).", "Together these used 35 vCPU-minutes."]}}